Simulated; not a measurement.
{"formula": "Zr4Co7Ga6", "space_group": "Im-3m", "property": "orbital make-up of the electronic states", "method": {"name": "r²SCAN, with Löwdin's projections of the states", "program": "our DFT code", "known_error": "In our tests on 61 crystals, our DFT code and VASP agreed within 0.05 eV on a centre and 1 point on a share nine times in ten, but another choice of orbitals often changes a share by 10 to 60% of itself, and typically moves a centre by 0.1 eV, or by 0.3 for an early metal's d and 0.7 for a metal's p."}, "notes": ["Our DFT code projects the states on free atoms' orbitals, made orthogonal by Löwdin's method, and our own script averages over energy, so counts and shares are approximate.", "A shell's centre is the mean energy of the middle 80% of its filled states, over all its element's atoms, and its marks are the means around their 10% and 90% points. Its count includes its share of the bonds, so a formally empty shell has one too.", "Energies are from the Fermi level, and states are counted down to −12 eV, or −17 for Zr 4d, Ga 4s and Ga 4p. A shell may have gaps between its marks, so its centre is a mean and needn't be a level. Weight in a distant band can pull a mark far out, and the centre too.", "Densities of states are of both spins, and are converged to about 5%, except beside narrow peaks and in dips. Those at the Fermi level are averaged over about 0.1 eV, so beside a steep edge they take in its tail.", "The rest of the states lies in shells that aren't named, such as most elements' outer s, or in no orbital, as between the atoms. Most metals' empty p shells aren't projected on, so their neighbours' counts and shares take in part of that weight.", "The remaining notes are on the crystal's structure and ground state.", "r²SCAN puts the magnetic metals Cr, Fe and Co too low in energy beside many of their compounds, so one that has been made can seem unstable, most of all where that element is among its competing phases.", "A non-collinear magnetic order, of which none was calculated, may be lower.", "r²SCAN can give a metal moments that are too large, or that the real one lacks, and can choose the wrong order."], "caution": "The crystal's structure or ground state is in some doubt; see the notes after the results.", "structure": {"cell": {"a": 7.926}, "sites": [["Zr", "8c", 0.25, 0.25, 0.25], ["Co", "2a", 0, 0, 0], ["Co", "12d", 0.25, 0, 0.5], ["Ga", "12e", 0.3128, 0, 0]], "relaxed_in": "r²SCAN", "starting_structure": "a calculated one from the Alexandria database"}, "values": {"filled_shells": {"Zr 4d": {"electrons_per_atom": 3.2, "centre_eV": -2.24, "lower_mark_eV": -5.6, "upper_mark_eV": -0.5}, "Co 3d": {"electrons_per_atom": 7.8, "centre_eV": -2.05, "lower_mark_eV": -3.6, "upper_mark_eV": -0.7}, "Ga 4s": {"electrons_per_atom": 1.2, "centre_eV": -6.75, "lower_mark_eV": -8.8, "upper_mark_eV": -2.7}, "Ga 4p": {"electrons_per_atom": 2.5, "centre_eV": -2.83, "lower_mark_eV": -6.3, "upper_mark_eV": -0.6}}, "states_at_the_fermi_level_per_eV_per_atom": 0.55, "mean_states_per_eV_per_atom_in_ranges_from_the_fermi_level": {"−1.5 to 0 eV": 1.08, "−0.3 to 0 eV": 0.63, "0 to 0.3 eV": 0.47, "0 to 1.5 eV": 0.6}, "shares_at_the_fermi_level_percent": {"Co 3d": 47, "Zr 4d": 24, "Ga 4p": 20, "Ga 4s": 1, "the rest": 8}, "states_at_the_fermi_level_per_eV_per_atom_of_its_element": {"Zr 4d": 0.56, "Co 3d": 0.63, "Ga 4s": 0.018, "Ga 4p": 0.31}}, "ground_state": {"method": "r²SCAN", "program": "our DFT code", "energy_above_hull_meV_per_atom": 59, "magnetic_order": "antiferromagnetic"}, "notes_on_the_results": {"notes": ["Within 1.5 eV of the Fermi level the density of states, per eV and atom and averaged over about 0.1 eV, is highest (1.42) at −1.15 eV. Within 1.5 eV of the Fermi level it is lowest (0.26) at +0.40 eV.", "The remaining notes are on the crystal's structure and ground state.", "In its magnetic order, a distortion strains the crystal by up to 0.4% and shifts atoms by up to 0.02 Å, which is averaged out in the structure that is given."]}, "run_times": {"this_property": ["Our DFT code, r²SCAN single point with density of states (34 atoms, 5×5×5 k-mesh, 9×9×9 k-mesh for the density of states, spin-polarised): 15 min on 16 vCPUs (Intel Xeon)."]}}